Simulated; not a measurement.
{"fragment": "CCHCC", "formula": "C4H", "face": "W(110)", "about": "Part of a network of reactions for the thermal atomic layer deposition of W on itself. The slab was cut from the crystal at rev-vdW-DF2's lattice (a = 3.172 Å), and is 6.7 Å thick, with its lowest 50% of atoms held. In rev-vdW-DF2's tests of this slab with Cl, CO and an adatom, a finer k-mesh than the energies' moved an energy of adsorption by up to 0.04 eV (2.1%), a wider cell (where the site was the same) by 0.010 eV (0.5%), and more held layers by 0.02 eV (0.8%), where the percentages are of those energies' mean size.", "method": "Plane-wave PAW DFT. rev-vdW-DF2 made the structures and vibrations, from starts that learned potentials proposed, and r²SCAN+rVV10, optB88-vdW and RPBE are single points on those structures. optB88-vdW is close kin to rev-vdW-DF2, so their agreement shows little, and RPBE has no dispersion, so it binds large fragments too weakly. A star marks what is adsorbed. Each fragment is alone in its cell on a clean face, where a film that grows is crowded and rough. Energies are electronic, with no zero-point energy unless they say so. The slab is W64, with its lowest 32 atoms held, in a cell of 1.14 nm² by 22.5 Å, with a dipole correction. Its k-mesh is 3×3 for structures and 3×3 for energies, which are extrapolated from a Gaussian smearing of 0.2 eV. Each energy had a search for lower electronic states. rev-vdW-DF2's also tested for a magnet, and the other methods have spin only where it found one. Free molecules and solids were relaxed in rev-vdW-DF2 too, in cells and meshes of their own, and each method has one cutoff for them and the slab. Atoms count as bonded within 1.22 times the sum of their covalent radii plus 0.1 Å, and hollows of different stacking aren't told apart. Wavenumbers are with the slab held still, so by the reduced mass the stretch of a bond to one of its atoms is too low, by up to about half where that atom is much the lighter.", "search": "The learned potential PET-MAD relaxed 112 starts, which were made by docking it at random sites. It then tried 64 changes to the lowest. Another learned potential relaxed 144 more starts. DFT relaxed 5 of the proposed structures.", "known_errors": ["Against 9 binding energies of H, O and small molecules on Ru, Rh and Ir, derived from measurements, the mean absolute error was 0.33 eV (29% of the mean size) in rev-vdW-DF2, 0.49 (43%) in r²SCAN+rVV10, 0.33 (29%) in optB88-vdW and 0.29 (25%) in RPBE. In rev-vdW-DF2, all of them were too strong. RPBE's error is mostly that of NH₃ and two alkanes, which it binds too weakly or not at all. In rev-vdW-DF2, 7 differences between them of over 0.2 eV (0.61 on average) were 25% off, and 100% had the right sign. So rev-vdW-DF2 missed our pass mark (0.2 eV and 25%, with differences under 50% off and 85% right in sign). Trends between faces are barely tested. No measured case had a halogen, a precursor or a large ligand, or was on Mo or a compound.", "A random 75 early fragments were searched again, about three times as hard and from another seed. In rev-vdW-DF2 that found a state over 0.1 eV lower (3% of a mean formation energy) in 6 of them, by at most 0.8 eV. The larger ones among them had had about 50 to 65 starts on PET-MAD, where later ones have 112."], "first_starts_that_became_something_else_on_PET-MAD": {"CHCCC*": 3, "cyclo[C(C)CCH]*": 2}, "formation_energy_eV": {"reaction": "4 CH4(g) → CCHCC* + 7.5 H2(g)", "rev-vdW-DF2": 3.29, "r²SCAN+rVV10": 3.6, "optB88-vdW": 3.46, "RPBE": 4.52, "range": "1.23 eV, 33% of their mean size (0.31 eV without RPBE)", "signs": "agree"}, "in_rev-vdW-DF2": {"bonded": "C to 3 W (×3); C to 1 W", "bonds_to_the_slab_Å": {"C1–W(s)": [2.06, 2.23, 2.23], "C2–W(s)": [2.17, 2.27, 2.65], "C3–W(s)": [2.27], "C5–W(s)": [2.12, 2.13, 2.19]}, "own_bonds_Å": {"C1–C2": 1.4, "C2–C3": 1.43, "C3–H4": 1.1, "C3–C5": 1.46}, "bader_charge_e": -2.19, "bader_charges_e": {"C1": -0.77, "C2": -0.53, "C3": -0.07, "H4": 0.07, "C5": -0.88}, "work_function_eV": {"clean": 5.02, "with_it": 4.96}, "d_band_centre_of_the_bonded_atoms_when_clean_eV": 0.0, "largest_move_of_a_slab_atom_Å": 0.14, "wavenumbers_cm-1": "222 290 343 375 386 437 513 535 648 789 875 1077 1206 1417 3018", "poses_and_their_eV_above_it_on_the_structures_mesh": [["C to 3 W (×3); C to 1 W", 0.0], ["C to 3 W (×3); C to 1 W", 0.09], ["C to 3 W (×4)", 0.11]], "structure_Å": "C1 0.00 0.00 1.39; C2 0.86 -1.09 1.57; C3 1.76 -2.03 2.15; H4 2.40 -1.78 3.01; C5 1.93 -3.27 1.39; W(s) 1.47 0.98 0.03; W(s) -0.48 -1.64 -0.04; W(s) -1.31 0.98 0.14; W(s) 2.42 -1.64 0.01; W(s) 3.32 -4.25 0.12; W(s) 0.54 -4.20 0.08"}, "run_times": ["a search for a fragment's poses with the learned potential PET-MAD (69 atoms): 211 s on 16 vCPUs (Intel Xeon).", "relaxations with a learned potential, and not DFT (69 atoms): 17 s on one shared H100.", "rev-vdW-DF2 relaxation of a slab, 6 runs (64 to 69 atoms): 78 to 180 s each on 16 vCPUs (AMD EPYC, Intel Xeon).", "rev-vdW-DF2 single point on a slab, with a search for lower electronic states, 3 runs (64 to 69 atoms): 35 to 576 s each on 16 vCPUs (AMD EPYC, Intel Xeon).", "r²SCAN+rVV10 single point on a slab, with a search for lower electronic states, 2 runs (64 to 69 atoms): 196 to 348 s each on 16 vCPUs (Intel Xeon).", "optB88-vdW single point on a slab, with a search for lower electronic states, 2 runs (64 to 69 atoms): 71 to 75 s each on 16 vCPUs (AMD EPYC).", "RPBE single point on a slab, with a search for lower electronic states, 2 runs (64 to 69 atoms): 36 to 66 s each on 16 vCPUs (AMD EPYC, Intel Xeon).", "rev-vdW-DF2 force constants of an adsorbate by finite differences in the DFT code (69 atoms): 1,158 s on 16 vCPUs (AMD EPYC)."]}